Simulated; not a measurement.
{"formula": "Sr3RuN3", "space_group": "P6_3/m", "property": "band gap", "method": {"name": "HSE06, without phonons or spin–orbit coupling", "program": "dft", "known_error": "In our tests HSE06 left no gap in two magnets that are measured to have one of about 1 eV or more."}, "notes": ["The calculation keeps the crystal's symmetry, so it could miss a gap that needs orbitals or charges to order, or atoms to pair.", "Spin–orbit coupling, which is left out, can open a gap in a partly filled 4d or 5d shell.", "An atomic sphere holds only a third to three quarters of a 4d or 5d ion's spin.", "The remaining notes are on the crystal's structure and ground state.", "r²SCAN can give a metal moments that are too large, or that the real one lacks, and can choose the wrong order."], "caution": "The crystal's structure or ground state is in some doubt; see the notes after the results.", "structure": {"cell": {"a": 7.787, "c": 5.266}, "sites": [["Sr", "6h", 0.357, 0.0916, 0.25], ["Ru", "2c", "1/3", "2/3", 0.25], ["N", "6h", 0.1092, 0.6908, 0.25]], "relaxed_in": "r²SCAN", "starting_structure": "a calculated one from the Materials Project"}, "values": {"band_gap_eV": 0.0, "sizes_of_the_largest_moments_within_atomic_spheres_μB": {"Ru": 0.76, "N": 0.19}}, "ground_state": {"method": "r²SCAN", "program": "dft", "energy_above_hull_meV_per_atom": 0, "band_gap_eV": 0.0, "magnetic_order": "antiferromagnetic"}, "notes_on_the_results": {"notes": ["The valence and conduction bands overlap, by at least 0.40 eV.", "The remaining notes are on the crystal's structure and ground state.", "The ground state's bands, in r²SCAN, touch or overlap only slightly, and that functional can close a real gap.", "The ground state leaves out spin–orbit coupling, which is strong on Ru, and can change or remove the moments, and with them the order and any gap."]}, "run_times": {"this_property": ["HSE06 single point with band energies, 2 runs (28 atoms, 24 k-points, bands at 3 k-points, spin-polarised): 74 to 79 s each on 32 vCPUs (AMD EPYC).", "PBEsol+U single point, 4 runs (28 atoms, 9 k-points, spin-polarised): 8 to 24 s each on 4 vCPUs (AMD EPYC), summing to 66 s.", "PBEsol+U search for the lowest filling of the orbitals (28 atoms, 9 k-points, spin-polarised, light settings): 22 s on 4 vCPUs (AMD EPYC).", "Together these used 87 vCPU-minutes."]}}